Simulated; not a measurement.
{"formula": "CsInCl3", "space_group": "I4/m", "property": "the gap in a hybrid whose share of exact exchange follows the crystal's screening", "method": {"name": "a dielectric-dependent hybrid, starting from the crystal as relaxed in r²SCAN+rVV10", "program": "dft", "run_in": "DD-r²SCANH with spin–orbit coupling", "in_general": "DD-r²SCANH is r²SCAN with a share 1/ε∞ of exact exchange at every range. Elements beyond Ni bring spin–orbit coupling, except beside some lanthanides. Zero-point motion, narrowing wide gaps by up to 1 eV, is omitted. Allowing for both, over 39 solids (Riemelmoser et al., 2026, Nat. Commun. 17, 8323) its mean error was 0.1 eV for gaps under 4.5 eV and 0.4 above. HSE06 rivals it only below 2 eV. The DFT code gives the permittivity and the levels, and our own scripts find the band edges among them.", "caveats": ["This hybrid has no fitted number, but its authors chose r²SCAN as its base by agreement with measured band gaps, and this crystal may have been among those compared."]}, "structure": {"cell": {"a": 16.86, "c": 10.983}, "sites": [["Cs", "4d", 0, 0.5, 0.25], ["Cs", "16i", 0.1095, 0.2113, 0.2206], ["In", "2a", 0, 0, 0], ["In", "2b", 0, 0, 0.5], ["In", "8h", 0.0915, 0.6927, 0], ["In", "8h", 0.2451, 0.4165, 0], ["Cl", "4e", 0, 0, 0.2704], ["Cl", "8h", 0.048, 0.8358, 0], ["Cl", "8h", 0.0513, 0.3523, 0], ["Cl", "8h", 0.1368, 0.5521, 0], ["Cl", "8h", 0.2349, 0.7394, 0], ["Cl", "8h", 0.3631, 0.5619, 0], ["Cl", "16i", 0.0929, 0.698, 0.2328]], "relaxed_in": "r²SCAN+rVV10", "starting_structure": "a calculated one from the Open Quantum Materials Database"}, "values": {"band_gap_by_DD-r²SCANH_in_eV": 3.57, "excess_of_the_least_direct_gap_over_the_band_gap_by_DD-r²SCANH_in_eV": 0.11, "electronic_permittivity_by_r²SCAN": 3.59}, "notes_on_the_results": {"notes": ["The DFT code calculated the crystal as relaxed in r²SCAN+rVV10, with no atom moved, in the dielectric-dependent hybrid DD-r²SCANH, which here is r²SCAN with 27.9% exact exchange at every range.", "That share is the inverse of the electronic permittivity, which by perturbation theory in r²SCAN is 3.59, the mean of the principal values 3.58, 3.58 and 3.60.", "Band gap in DD-r²SCANH, with spin–orbit coupling: 3.57 eV, indirect, from the zone-boundary point k = (0.5, 0.5, 0) to the zone-boundary point k = (0.5, 0, 0.5). The least direct gap is 3.68 eV, at the zone-boundary point k = (0.5, 0, 0.5). Without the coupling the band gap is 3.58 eV. Here k is in the reciprocal axes of the conventional cell."]}, "run_times": {"this_calculation": ["r²SCAN DFPT permittivity and Born charges with their ground state (50 atoms, 3×3×3 k-mesh, further k-points of its own for the field's response): 51 s on 16 vCPUs (AMD EPYC).", "r²SCAN-based global hybrid single point with band energies (50 atoms, 3 k-points, bands at 4 k-points): 6.2 min on 32 vCPUs (AMD EPYC).", "r²SCAN+SOC single point with band energies (50 atoms, 4 k-points, with a search for the band edges over many further k-points): 64 s on 16 vCPUs (AMD EPYC).", "r²SCAN-based global hybrid+SOC single point with band energies (50 atoms, 3 k-points, bands at 2 k-points): 71 min on 32 vCPUs (AMD EPYC).", "Together these used 42 vCPU-hours."]}}